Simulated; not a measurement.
{"formula": "LiAcSi", "space_group": "P6_3/mmc", "property": "band gap", "method": {"name": "HSE06, without phonons or spin–orbit coupling, but for the values that name the coupling", "program": "dft", "known_error": "In our tests HSE06 closed several narrow gaps, of up to 0.3 eV, and an optical one of 0.75 eV. A zero can also be false where the real crystal has a lower symmetry."}, "values": {"band_gap_eV": 0.0, "band_gap_with_spin_orbit_eV": 0.0}, "structure": {"cell": {"a": 4.632, "c": 8.314}, "sites": [["Li", "2c", "1/3", "2/3", 0.25], ["Ac", "2a", 0, 0, 0], ["Si", "2d", "1/3", "2/3", 0.75]], "relaxed_in": "r²SCAN", "starting_structure": "a guess, made by putting other elements into another crystal's structure, and relaxing or resizing it with learned potentials"}, "ground_state": {"method": "r²SCAN", "program": "dft", "energy_above_hull_meV_per_atom": 0, "band_gap_eV": 0.0, "band_gap_with_spin_orbit_eV": 0.0, "magnetic_order": "none"}, "notes_on_the_results": {"notes": ["The valence and conduction bands overlap, by at least 0.35 eV.", "When HSE06 is made self-consistent with spin–orbit coupling, any gap is still under 0.05 eV."]}, "run_times": {"this_property": ["HSE06 single point with band energies (6 atoms, 144 k-points, bands at 3 k-points): 41 s on 16 vCPUs (Intel Xeon).", "HSE06+SOC single point with band energies (6 atoms, 144 k-points, bands at 1 k-point): 2.2 h on 32 vCPUs (Intel Xeon).", "Together these used 71 vCPU-hours."]}}